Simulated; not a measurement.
{"formula": "Zr2FeNiSb2", "space_group": "R3m", "property": "dielectric response", "method": {"name": "r²SCAN perturbation theory, at 0 K", "program": "dft"}, "notes": ["In our tests on crystals that have gaps under 1.5 eV and no Pb or Bi, the electronic permittivity was up to 40% off.", "The indices and the reflectance, at normal incidence, hold well below the gap and above the vibrations, and the polarisability is by Clausius and Mossotti's relation. A single permittivity is a mean over directions, and the single index and the reflectance follow from the mean electronic permittivity. The principal indices are listed lowest first, and the birefringence is their spread.", "Tensors have x along a and y in the plane of a and b, and a Born tensor is that of the atom at its site's listed position, with a row for each direction of the field. An element's sites are numbered in the structure's order.", "The listed frequencies are harmonic, at Γ and transverse, with each degenerate set given once. Stability away from Γ wasn't calculated.", "The static permittivity is for a cell that keeps its shape, so it leaves out any part from a piezoelectric strain.", "The values leave out spin–orbit coupling."], "caution": "Some of these results are doubtful; see the notes after them.", "values": {"static_permittivity": 28.5, "electronic_permittivity": 19.0, "ionic_permittivity": 9.45, "refractive_index": 4.36, "principal_refractive_indices": [4.356, 4.356, 4.367], "birefringence": 0.01, "reflectance_below_the_gap": 0.393, "electronic_polarisability_Å3_per_formula_unit": 23.1, "static_permittivity_tensor": [[28.7, 0, 0], [0, 28.7, 0], [0, 0, 27.9]], "electronic_permittivity_tensor": [[19.0, 0, 0], [0, 19.0, 0], [0, 0, 19.1]], "born_charges_e": [{"site": "Zr1", "mean": 2.64, "tensor": [[2.4, 0, 0], [0, 2.4, 0], [0, 0, 3.12]]}, {"site": "Zr2", "mean": 3.3, "tensor": [[3.67, 0, 0], [0, 3.67, 0], [0, 0, 2.57]]}, {"site": "Fe", "mean": -6.59, "tensor": [[-6.76, 0, 0], [0, -6.76, 0], [0, 0, -6.24]]}, {"site": "Ni", "mean": -3.31, "tensor": [[-3.17, 0, 0], [0, -3.17, 0], [0, 0, -3.59]]}, {"site": "Sb1", "mean": 1.33, "tensor": [[1.16, 0, 0], [0, 1.16, 0], [0, 0, 1.67]]}, {"site": "Sb2", "mean": 2.62, "tensor": [[2.7, 0, 0], [0, 2.7, 0], [0, 0, 2.47]]}], "infrared_active_frequencies_cm-1": [130, 166, 169, 198, 206, 208, 218, 219, 241, 264], "permittivity_that_each_adds": [0.0, 0.16, 0.01, 0.43, 0.15, 0.1, 0.3, 0.92, 5.9, 1.49], "other_optical_frequencies_cm-1": [], "highest_polar_longitudinal_frequency_cm-1": 302}, "structure": {"cell": {"a": 4.32, "c": 20.992}, "sites": [["Zr", "3a", 0, 0, 0], ["Zr", "3a", 0, 0, 0.4947], ["Fe", "3a", 0, 0, 0.1198], ["Ni", "3a", 0, 0, 0.6233], ["Sb", "3a", 0, 0, 0.2454], ["Sb", "3a", 0, 0, 0.7497]], "relaxed_in": "r²SCAN", "starting_structure": "a calculated one, made by putting other elements into a structure from the Materials Project or the Crystallography Open Database and relaxing it with the learned potential PET-OMat"}, "ground_state": {"method": "r²SCAN", "program": "dft", "energy_above_hull_meV_per_atom": 0, "magnetic_order": "none"}, "notes_on_the_results": {"notes": ["The k-mesh may be coarse for the vibrations. It wasn't refined further, since a small error in their forces would change the static permittivity by under 4%.", "The least direct gap is only 1.17 eV in r²SCAN, whose gaps are usually too narrow, so the electronic permittivity and the figures that grow with it may be too large. In our tests r²SCAN's ε∞ was 7% above measurement in GaAs, but 29% in Cu₂O, whose band edge has d states.", "Of the 9.45 that the ions add to the mean permittivity, 5.90 comes from the vibration at 241 cm⁻¹ (kinetic energy 74% Fe and 18% Zr), 1.49 from that at 264 cm⁻¹ (83% Fe and 15% Zr) and 0.92 from that at 219 cm⁻¹ (52% Ni and 45% Zr). The lowest vibration that adds 0.1 or more is at 166 cm⁻¹ (53% Zr and 39% Sb), and adds 0.16. The polar vibrations' mean frequency, weighted by what each adds and taken over inverse squares, is 235 cm⁻¹.", "The lowest optical vibration's kinetic energy is 52% Sb, 19% Zr, 18% Ni and 11% Fe, and the highest one's 83% Fe and 15% Zr.", "The remaining notes are on the crystal's structure and ground state.", "Without spin–orbit coupling, a narrow gap in r²SCAN of a compound of Sb, Te, Hg or Tl can be too wide as well as too narrow."], "on_the_method": {"known_error": "In our tests against measurements, in r²SCAN, electronic permittivities over 5, in transition metals' compounds, were typically 16% too high (12 crystals), and static ones from 20 to 40 were 16% off (20, mostly measured at room temperature)."}}, "run_times": {"this_property": ["r²SCAN DFPT Γ-point phonons, permittivity and Born charges with their ground state (6 atoms, 196 k-points, further k-points of its own for the field's response): 22 s on 16 vCPUs (AMD EPYC)."]}}